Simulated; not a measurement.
{"fragment": "SiCl3", "formula": "SiCl3", "face": "tetragonal MoSi₂(110)", "about": "Part of a network of reactions for the thermal atomic layer deposition of MoSi2 on itself. The slab was cut from the crystal at rev-vdW-DF2's lattice (a = 3.215, c = 7.867 Å), and is 6.8 Å thick, with its lowest 50% of atoms held and Mo and Si outermost. In rev-vdW-DF2 its surface energy is 8% above that of the lowest face that was tried, (112), at chemical potentials midway between those of the film's equilibria with its two neighbouring solids. In rev-vdW-DF2's tests of this slab with Cl, CO and an adatom, a finer k-mesh than the energies' moved an energy of adsorption by up to 0.005 eV (0.2%), a wider cell (where the site was the same) by 0.007 eV (0.3%), and more held layers by 0.04 eV (2.1%), where the percentages are of those energies' mean size. The film is taken to be this form of the crystal, though it may grow in another, or be amorphous.", "method": "Plane-wave PAW DFT. rev-vdW-DF2 made the structures and vibrations, from starts that learned potentials proposed, and r²SCAN+rVV10, optB88-vdW and RPBE are single points on those structures. optB88-vdW is close kin to rev-vdW-DF2, so their agreement shows little, and RPBE has no dispersion, so it binds large fragments too weakly. A star marks what is adsorbed. Each fragment is alone in its cell on a clean face, where a film that grows is crowded and rough. Energies are electronic, with no zero-point energy unless they say so. The slab is Mo28Si56, with its lowest 42 atoms held, in a cell of 1.25 nm² by 25 Å, with a dipole correction. Its k-mesh is 2×2 shifted for structures and 3×3 for energies, which are extrapolated from a Gaussian smearing of 0.2 eV. Each energy had a search for lower electronic states. rev-vdW-DF2's also tested for a magnet, and the other methods have spin only where it found one. Free molecules and solids were relaxed in rev-vdW-DF2 too, in cells and meshes of their own, and each method has one cutoff for them and the slab. Atoms count as bonded within 1.22 times the sum of their covalent radii plus 0.1 Å, and hollows of different stacking aren't told apart. Wavenumbers are with the slab held still, so by the reduced mass the stretch of a bond to one of its atoms is too low, by up to about half where that atom is much the lighter.", "search": "The learned potential PET-MAD relaxed 112 starts, which were made by docking it at random sites. It then tried 64 changes to the lowest. Another learned potential relaxed 144 more starts. DFT relaxed 5 of the proposed structures.", "known_errors": ["Against 9 binding energies of H, O and small molecules on Ru, Rh and Ir, derived from measurements, the mean absolute error was 0.33 eV (29% of the mean size) in rev-vdW-DF2, 0.49 (43%) in r²SCAN+rVV10, 0.33 (29%) in optB88-vdW and 0.29 (25%) in RPBE. In rev-vdW-DF2, all of them were too strong. RPBE's error is mostly that of NH₃ and two alkanes, which it binds too weakly or not at all. In rev-vdW-DF2, 7 differences between them of over 0.2 eV (0.61 on average) were 25% off, and 100% had the right sign. So rev-vdW-DF2 missed our pass mark (0.2 eV and 25%, with differences under 50% off and 85% right in sign). Trends between faces are barely tested. No measured case had a halogen, a precursor or a large ligand, or was on Mo or a compound.", "A random 75 early fragments were searched again, about three times as hard and from another seed. In rev-vdW-DF2 that found a state over 0.1 eV lower (3% of a mean formation energy) in 6 of them, by at most 0.8 eV. The larger ones among them had had about 50 to 65 starts on PET-MAD, where later ones have 112."], "first_starts_that_became_something_else_on_PET-MAD": {"SiCl2* + Cl*": 3, "SiCl* + 2 Cl*": 1}, "formation_energy_eV": {"reaction": "3 HCl(g) + SiH4(g) → SiCl3* + 3.5 H2(g)", "rev-vdW-DF2": -3.99, "r²SCAN+rVV10": -3.94, "optB88-vdW": -4.03, "RPBE": -2.56, "range": "1.47 eV, 40% of their mean size (0.09 eV without RPBE)", "signs": "agree"}, "in_rev-vdW-DF2": {"bonded": "Cl to 1 Mo (×2); Si to 1 Mo and 1 Si", "bonds_to_the_slab_Å": {"Cl1–Mo(s)": [2.65], "Si2–Mo(s)": [2.51], "Si2–Si(s)": [2.71], "Cl4–Mo(s)": [2.71]}, "own_bonds_Å": {"Cl1–Si2": 2.34, "Si2–Cl3": 2.08, "Si2–Cl4": 2.34}, "bader_charge_e": -0.64, "bader_charges_e": {"Cl1": -0.64, "Si2": 1.36, "Cl3": -0.72, "Cl4": -0.64}, "work_function_eV": {"clean": 4.45, "with_it": 4.96}, "d_band_centre_of_the_bonded_atoms_when_clean_eV": -0.11, "largest_move_of_a_slab_atom_Å": 0.27, "wavenumbers_cm-1": "56 68 73 113 150 157 163 175 208 249 287 513", "poses_and_their_eV_above_it_on_the_structures_mesh": [["Cl to 1 Mo (×2); Si to 1 Mo and 1 Si", 0.0], ["Cl to 1 Mo; Si to 1 Mo", 0.01], ["Cl to 1 Mo (×2); Si to 1 Mo and 1 Si", 0.06], ["Si to 1 Mo", 0.15]], "structure_Å": "Cl1 0.00 0.00 2.41; Si2 -1.04 -2.08 2.14; Cl3 -0.80 -2.72 4.11; Cl4 -3.13 -1.06 2.43; Mo(s) 0.20 0.96 -0.05; Si(s) -1.54 -0.90 -0.25; Mo(s) -0.69 -3.30 -0.02; Mo(s) -4.04 -0.51 -0.06"}, "run_times": ["a search for a fragment's poses with the learned potential PET-MAD (88 atoms): 612 s on 16 vCPUs (Intel Xeon).", "relaxations with a learned potential, and not DFT (88 atoms): 17 s on one shared H100.", "rev-vdW-DF2 relaxation of a slab, 6 runs (84 to 88 atoms): 23 to 164 s each on 16 vCPUs (AMD EPYC, Intel Xeon).", "rev-vdW-DF2 single point on a slab, with a search for lower electronic states, 4 runs (84 to 88 atoms): 23 to 690 s each on 16 vCPUs (AMD EPYC, Intel Xeon).", "r²SCAN+rVV10 single point on a slab, with a search for lower electronic states, 2 runs (84 to 88 atoms): 89 to 200 s each on 16 vCPUs (AMD EPYC, Intel Xeon).", "optB88-vdW single point on a slab, with a search for lower electronic states, 2 runs (84 to 88 atoms): 34 to 60 s each on 16 vCPUs (AMD EPYC).", "RPBE single point on a slab, with a search for lower electronic states, 2 runs (84 to 88 atoms): 37 to 46 s each on 16 vCPUs (AMD EPYC, Intel Xeon).", "rev-vdW-DF2 force constants of an adsorbate by finite differences in the DFT code (88 atoms): 1,041 s on 16 vCPUs (Intel Xeon)."]}